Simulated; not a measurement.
{"formula": "Eu2SeI2", "space_group": "R-3m", "property": "magnetic ground state among collinear orders", "method": {"name": "r²SCAN+rVV10", "program": "dft", "known_error": "On compounds whose moments are Eu's in our tests, it told rightly whether a magnet has a net moment or is an antiferromagnet in 40 of 65, gave a net moment to 25 of the 51 antiferromagnets, and gave moments to all 6 that have no magnetic order. Its competing phases and elements may have used any of our builds. Put on one zero, their energies agreed within 0.13 meV per atom in nine of ten, but about one magnetic run in fifty ended in another state."}, "notes": ["The moments are spins alone, and a site's is that within a sphere whose radius is about 0.4 of its atom's shortest bond.", "The values with spin–orbit coupling rest on a further run, with no atom moved and the spins started along c. All the others leave it out.", "r²SCAN can make the volume of a compound of divalent Eu 5% too small.", "r²SCAN puts europium's filled 4f states too high, so the real gap may be much wider than r²SCAN's.", "With spin–orbit coupling a gap in r²SCAN+rVV10 is usually too narrow, so it needn't be nearer the real one than the gap without."], "caution": "Some of these results are doubtful; see the notes after them.", "values": {"magnetic_order": "ferromagnetic", "kind_of_order_is_decided_in_this_method": false, "net_moment_μB_per_formula_unit": 14.0, "magnetisation_T": 0.9, "site_moments_μB": {"Eu": 6.87, "Se": -0.07, "I": -0.04}, "with_spin_orbit": {"sizes_of_spin_moments_μB": {"Eu": 6.84}, "net_spin_moment_μB_per_formula_unit": 13.96}, "without_it_on_the_same_k_points": {"sizes_of_spin_moments_μB": {"Eu": 6.87}, "net_spin_moment_μB_per_formula_unit": 14.0}, "list_of_orders": [{"order": "spins opposed in none of the Eu–Eu pairs at 4.28 Å, none at 6.17 Å and all at 7.22 Å", "energy_meV_per_magnetic_atom": 0.0}, {"order": "parallel spins", "energy_meV_per_magnetic_atom": 0}, {"order": "spins opposed in 1/6 of the Eu–Eu pairs at 4.28 Å, half at 6.17 Å and half at 7.22 Å", "energy_meV_per_magnetic_atom": 7.0}, {"order": "spins opposed in all of the Eu–Eu pairs at 4.28 Å, all at 6.17 Å and none at 7.22 Å", "energy_meV_per_magnetic_atom": 9.9}]}, "structure": {"cell": {"a": 4.446, "c": 31.926}, "sites": [["Eu", "6c", 0, 0, 0.3869], ["Se", "3a", 0, 0, 0], ["I", "6c", 0, 0, 0.2197]], "relaxed_in": "r²SCAN+rVV10", "starting_structure": "a calculated one from the Alexandria database"}, "ground_state": {"method": "r²SCAN+rVV10", "program": "dft", "energy_above_hull_meV_per_atom": 23}, "notes_on_the_results": {"notes": ["By their coarse meshes of k-points, the list's energies can be several meV off.", "The magnetic order is undecided, since the lowest states are too close to rank with confidence. One of them has opposed spins and no net moment, and the values are for another. The pairs that Se bridges at over 140° are Eu–Se–Eu at 6.17 Å (180°).", "This is the lowest state found from nine collinear starts. The list's distances and energies, per Eu, are from rougher runs with fewer k-points, on the structure relaxed from parallel spins. With the full k-points, and relaxed only where that promised a gain, the best other state lies within 0.1 meV per Eu of it. The list leaves out further states, from +9.9 up."]}}